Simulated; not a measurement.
{"formula": "BaMg3Cu", "space_group": "Pm-3m", "property": "Bader charges", "method": {"name": "r²SCAN, with Bader's analysis of the density", "program": "our DFT code", "known_error": "In our tests on over 100 crystals, our DFT code's and VASP's mean charges of an element differed by 0.01 e in the median, and by about 0.3 e at most, in perchlorates, where our DFT code's match a calculation with all the electrons."}, "notes": ["A Bader charge is not an oxidation state: in a salt it's usually smaller, and in an alloy it also counts how the atoms share the space.", "Our own script averages the atoms' charges, and gives any maximum of the density on a bond between two like atoms of a non-metal or metalloid to those atoms.", "Electrons between the atoms, as in an electride, count as an atom's unless the density has a maximum there.", "The remaining notes are on the crystal's structure and ground state.", "r²SCAN can give a metal moments that are too large, or that the real one lacks, and can choose the wrong order."], "values": {"mean_charges_e": {"Ba": 0.9, "Mg": 1.03, "Cu": -3.99}, "mean_basin_volumes_Å3": {"Ba": 33.2, "Mg": 14.5, "Cu": 58.2}}, "structure": {"cell": {"a": 5.128}, "sites": [["Ba", "1a", 0, 0, 0], ["Mg", "3c", 0, 0.5, 0.5], ["Cu", "1b", 0.5, 0.5, 0.5]], "relaxed_in": "r²SCAN", "starting_structure": "a calculated one from the Alexandria database"}, "ground_state": {"method": "r²SCAN", "program": "our DFT code", "energy_above_hull_meV_per_atom": 70, "magnetic_order": "ferromagnetic"}, "run_times": {"this_property": ["Our DFT code, r²SCAN single point with Bader charges (5 atoms, 686 k-points, spin-polarised): 26 s on 4 vCPUs (AMD EPYC)."]}}